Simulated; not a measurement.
{"step": "Ir(EtCp)(cod)* + O* → Ir(cod)* + cyclo[C(CH2CH3)(O)CHCHCHCH]*", "abbreviations": {"EtCp": "ethylcyclopentadienyl, C7H9", "cod": "1,5-cyclooctadiene, C8H12"}, "face": "Ir(111)", "about": "Part of a network of reactions for the thermal atomic layer deposition of Ir on itself. The slab was cut from the crystal at rev-vdW-DF2's lattice (a = 3.859 Å), and is 11.1 Å thick, with its lowest 67% of atoms held. In rev-vdW-DF2's tests of this slab with Cl, CO and an adatom, a finer k-mesh than the energies' moved an energy of adsorption by up to 0.02 eV (1.0%), a wider cell (where the site was the same) by 0.05 eV (2.3%), and more held layers by 0.06 eV (2.9%), where the percentages are of those energies' mean size.", "method": "Plane-wave PAW DFT in our DFT code. rev-vdW-DF2 made the structures and vibrations, from starts that learned potentials proposed, and r²SCAN+rVV10, optB88-vdW and RPBE are single points on those structures. optB88-vdW is close kin to rev-vdW-DF2, so their agreement shows little, and RPBE has no dispersion, so it binds large fragments too weakly. A star marks what is adsorbed. Each fragment is alone in its cell on a clean face, where a film that grows is crowded and rough. Energies are electronic, with no zero-point energy unless they say so. The slab is Ir150, with its lowest 100 atoms held, in a cell of 1.61 nm² by 32.5 Å, with a dipole correction. Its k-mesh is 2×2 shifted for structures and 3×3 shifted for energies, which are extrapolated from a Gaussian smearing of 0.2 eV. Each energy had a search for lower electronic states. rev-vdW-DF2's also tested for a magnet, and the other methods have spin only where it found one. Wavenumbers are with the slab held still, so by the reduced mass the stretch of a bond to one of its atoms is too low, by up to about half where that atom is much the lighter. Reactants and products are each at their lowest found, and apart, from runs that aren't among those timed here. For a metal complex that any cycle doses, a whole silane, H2, O2, O3 and N2O, that is only among the forms in which it lands from the gas. Atoms count as bonded within 1.22 times the sum of their covalent radii plus 0.1 Å, and hollows of different stacking aren't told apart.", "search": "The learned potential PET-MAD began 64 scans, and refined the lowest. Another learned potential climbed from 32 copies of the lowest tops. DFT tried 3 of the lowest paths, and a lower one may exist. Moves between sites and conformers are taken to be faster than the step. One calculator jumped between all these structures, which is the likely cause of any warning on its trajectory's energy.", "known_errors": ["Against 15 barriers of small molecules on Ru, Rh, Ir and NiAl, derived from measurements (three are those of functionals that match molecular beams, one of them RPBE), the mean absolute error was 0.41 eV (46% of the mean size) in rev-vdW-DF2, 0.50 (55%) in r²SCAN+rVV10, 0.35 (39%) in optB88-vdW and 0.16 (18%) in RPBE. On average rev-vdW-DF2 put the 7 from the gas 0.56 eV (77%) too low, the 5 splittings on the surface 0.29 eV (31%) too low and the 3 recombinations 0.28 eV (22%) too high. In rev-vdW-DF2, 29 differences between them of over 0.2 eV (0.87 on average) were 58% off, and 86% had the right sign. So rev-vdW-DF2 missed our pass mark (0.2 eV and 25%, with differences under 50% off and 85% right in sign). RPBE met it. Trends between faces are barely tested. No measured case had a halogen, a precursor or a large ligand, or was on Mo or a silicide.", "In all 26 whole reactions that were checked against tabulated enthalpies (of metal halides, carbonyls and RuO₄), all four methods put the way from the gaseous precursor to the film too far uphill, by a mean 1.6 to 1.9 eV a molecule (47% to 57% of the mean size). Their spread doesn't show this error, and how it's shared among the steps is unknown.", "A random 162 steps were searched again on PET-MAD alone, about three times as hard and from another seed. In rev-vdW-DF2 its top was over 0.1 eV lower (about 14% of a typical barrier) in 24, and that much higher in 11. Only 10 of the lower ones were converged saddles that lead to the products, and those were at most 0.5 eV lower.", "As a test of the program alone, VASP made r²SCAN+rVV10 single points on the same structures for 1099 steps of smaller fragments without spin. Its barriers differed from our DFT code's by a mean 0.004 eV (0.6% of their mean size), and by at most 0.03."], "outcome": "The top is a saddle that was converged on DFT's forces, with a negative curvature along its mode. DFT relaxations from its two sides gave the structures before and after it. Those could stop at 0.05 eV/Å, so either may be a shelf and no true minimum. It's the highest point of a path of several stages, not all of which DFT followed. The reactants are still whole on both sides of this saddle, so it only changes how they're bound. ", "top_above_the_reactants_eV": {"rev-vdW-DF2": 0.53, "r²SCAN+rVV10": 0.43, "optB88-vdW": 0.58, "RPBE": 0.96, "range": "0.53 eV, 85% of their mean size (0.15 eV without RPBE)"}, "reaction_energy_eV": {"rev-vdW-DF2": -2.42, "r²SCAN+rVV10": -2.68, "optB88-vdW": -2.31, "RPBE": -1.53, "range": "1.15 eV, 51% of their mean size (0.37 eV without RPBE)", "signs": "agree"}, "rates": {"about": "By transition-state theory, at kT/h over the highest in free energy of the top and the two sides, with no tunnelling, diffusion or count of equivalent paths. Where two fragments meet, a constant is per site, and is to be multiplied by both coverages. The adsorbate's atoms vibrate harmonically on a rigid slab, with imaginary modes and those under 50 cm⁻¹ raised to that, which understates the entropy of what is loosely bound.", "°C": [200, 300, 400], "forward": {"rev-vdW-DF2_zero_point_change_to_the_top_eV": -0.09, "rev-vdW-DF2_prefactor_over_the_top_at_300_°C_per_s": "1.4e+12", "log10_rate_constant_per_s": {"rev-vdW-DF2": [7.5, 8.3, 8.9], "r²SCAN+rVV10": [8.5, 9.1, 9.6], "optB88-vdW": [6.9, 7.8, 8.5], "RPBE": [2.9, 4.5, 5.6], "range": [5.6, 4.6, 4.0], "range_without_RPBE": [1.6, 1.3, 1.1]}}, "backward": {"rev-vdW-DF2_zero_point_change_to_the_top_eV": -0.09, "rev-vdW-DF2_prefactor_over_the_top_at_300_°C_per_s": "7.5e+12", "log10_rate_constant_per_s": {"rev-vdW-DF2": [-17.7, -12.3, -8.5], "r²SCAN+rVV10": [-19.4, -13.7, -9.8], "optB88-vdW": [-16.9, -11.7, -8.0], "RPBE": [-12.7, -8.2, -5.0], "range": [6.7, 5.5, 4.8], "range_without_RPBE": [2.5, 2.0, 1.8]}}}, "in_rev-vdW-DF2": {"apart": {"Ir(EtCp)(cod)*": "C to 1 Ir", "O*": "O to 3 Ir", "Ir(cod)*": "Ir to 3 Ir", "cyclo[C(CH2CH3)(O)CHCHCHCH]*": "O to 1 Ir; C to 1 Ir (×4)"}, "along_the_path": {"before": {"eV_against_the_top_on_the_structures_mesh": -0.51, "parting_Ir1–C12_Å": 2.48, "forming_C9–O38_Å": 3.68, "bonded": "C to 1 Ir (×3); O to 3 Ir"}, "top": {"eV_against_the_top_on_the_structures_mesh": 0.0, "parting_Ir1–C12_Å": 2.27, "forming_C9–O38_Å": 3.7, "bonded": "C to 1 Ir (×3); O to 3 Ir"}, "after": {"eV_against_the_top_on_the_structures_mesh": -2.13, "parting_Ir1–C12_Å": 3.25, "forming_C9–O38_Å": 3.62, "bonded": "Ir to 3 Ir; C to 1 Ir (×3); O to 3 Ir"}}, "at_the_top": {"bonds_to_the_slab_Å": {"C12–Ir(s)": [2.16], "C14–Ir(s)": [2.1], "C16–Ir(s)": [2.19], "O38–Ir(s)": [2.05, 2.06, 2.07]}, "own_bonds_Å": {"C2–C6": 1.52, "C6–C9": 1.49, "C9–C10": 1.38, "Ir1–C12": 2.27, "C10–C12": 1.47, "Ir1–C14": 2.35, "C12–C14": 1.52, "Ir1–H15": 1.88, "C14–H15": 1.19, "C9–C16": 1.48, "C14–C16": 1.51, "Ir1–C18": 2.11, "Ir1–C20": 2.13, "C18–C20": 1.43, "C20–C22": 1.52, "C22–C25": 1.54, "Ir1–C28": 2.08, "C25–C28": 1.51, "Ir1–C30": 2.11, "C28–C30": 1.45, "C30–C32": 1.53, "C18–C35": 1.51, "C32–C35": 1.54}, "bader_charge_e": -0.6, "bader_charges_e": {"Ir1": 0.48, "C2": 0.03, "C6": 0.05, "C9": -0.02, "C10": -0.09, "C12": -0.21, "C14": -0.17, "C16": -0.09, "C18": -0.08, "C20": -0.07, "C22": 0.05, "C25": 0.05, "C28": -0.06, "C30": -0.08, "C32": 0.05, "C35": 0.06, "O38": -0.8}, "work_function_eV": {"clean": 5.75, "with_it": 4.25}, "d_band_centre_of_the_bonded_atoms_when_clean_eV": -2.13, "largest_move_of_a_slab_atom_Å": 0.1, "wavenumbers_cm-1": "39i 21 31 50 55 64 74 81 107 156 164 171 174 212 244 248 254 279 319 333 344 351 389 405 440 481 481 482 499 522 573 583 610 644 676 682 737 751 757 773 794 814 819 823 848 864 869 883 894 906 940 959 967 973 986 990 993 1004 1042 1050 1055 1059 1072 1125 1145 1151 1165 1193 1196 1214 1221 1232 1235 1248 1279 1283 1284 1312 1317 1342 1344 1348 1365 1382 1395 1420 1423 1438 1441 1445 1451 1465 1485 2168 2736 2824 2905 2909 2911 2940 2941 2953 2954 2959 2966 2987 2992 2999 3001 3005 3011 3014 3015 3116", "structure_Å": "Ir1 0.00 0.00 3.99; C2 -2.14 -4.64 4.17; H3 -1.53 -5.16 3.42; H4 -1.48 -4.36 5.01; H5 -2.88 -5.35 4.55; C6 -2.82 -3.42 3.56; H7 -3.50 -3.74 2.74; H8 -3.49 -2.93 4.29; C9 -1.90 -2.39 2.98; C10 -0.52 -2.39 2.99; H11 0.11 -3.20 3.36; C12 -0.02 -1.31 2.13; H13 1.00 -0.89 2.30; C14 -1.19 -0.34 1.99; H15 -1.22 0.62 2.69; C16 -2.38 -1.25 2.19; H17 -3.32 -0.77 2.51; C18 0.96 -0.61 5.76; H19 0.87 -1.71 5.82; C20 1.94 -0.11 4.86; H21 2.52 -0.85 4.29; C22 2.61 1.25 5.00; H23 2.69 1.50 6.07; H24 3.64 1.19 4.62; C25 1.84 2.35 4.23; H26 2.01 3.34 4.69; H27 2.24 2.42 3.21; C28 0.37 2.05 4.12; H29 -0.12 2.57 3.28; C30 -0.49 1.65 5.22; H31 -1.55 1.90 5.12; C32 0.02 1.56 6.66; H33 0.85 2.27 6.80; H34 -0.78 1.87 7.35; C35 0.46 0.12 6.99; H36 -0.40 -0.44 7.38; H37 1.23 0.11 7.79; O38 0.20 -4.97 1.35; Ir(s) 0.22 -1.79 0.04; Ir(s) -1.19 0.56 0.09; Ir(s) -2.60 -1.82 0.09; Ir(s) -1.21 -4.17 0.06; Ir(s) 0.18 -6.57 0.07; Ir(s) 1.59 -4.17 0.06"}}, "notes": ["Ir(EtCp)(cod)* is taken as it lands from the gas, with no full bond from its Ir to the slab. A form with one may be much lower, and may be the one in which it lands on another face.", "Whatever has over nine atoms other than H is in a wider cell than the rest. Each energy is taken against its own cell's clean slab."], "run_times": ["a search for a fragment's poses with the learned potential PET-MAD (187 atoms): 888 s on 16 vCPUs (AMD EPYC).", "a search for a step's saddles with the learned potential PET-MAD (188 atoms): 10,974 s on 16 vCPUs (AMD EPYC).", "rev-vdW-DF2 search for a saddle and its ends in our DFT code, with the learned potential PET-MAD choosing the steps (188 atoms): 31,257 s on 16 vCPUs (AMD EPYC).", "rev-vdW-DF2 relaxation of a slab in our DFT code (150 atoms): 177 s on 16 vCPUs (AMD EPYC).", "a run of our DFT code that needed more memory, 2 runs (150 to 188 atoms): 257 to 328 s each on 16 vCPUs (AMD EPYC).", "rev-vdW-DF2 single point on a slab in our DFT code, with a search for lower electronic states, 2 runs (150 to 188 atoms): 924 to 979 s each on 32 vCPUs (AMD EPYC).", "r²SCAN+rVV10 single point on a slab in our DFT code, with a search for lower electronic states, 2 runs (150 to 188 atoms): 796 to 849 s each on 16 vCPUs (AMD EPYC).", "optB88-vdW single point on a slab in our DFT code, with a search for lower electronic states, 2 runs (150 to 188 atoms): 234 to 310 s each on 16 vCPUs (AMD EPYC).", "RPBE single point on a slab in our DFT code, with a search for lower electronic states, 2 runs (150 to 188 atoms): 158 to 250 s each on 16 vCPUs (AMD EPYC).", "rev-vdW-DF2 single point on a slab in our DFT code, with a search for lower electronic states (150 atoms): 92 s on 16 vCPUs (AMD EPYC).", "searches for saddles and their ends with a learned potential, and not DFT (188 atoms): 23 s on one shared H100.", "rev-vdW-DF2 force constants of an adsorbate by finite differences in our DFT code, 7 runs (188 atoms): 1,587 to 2,429 s each on 16 vCPUs (AMD EPYC)."]}